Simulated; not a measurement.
{"formula": "LiSc2NbN4", "space_group": "Fmm2", "property": "spin–orbit splittings at the band edges", "method": {"name": "r²SCAN with spin–orbit coupling", "program": "dft", "known_error": "In our tests on 11 semiconductors with no atom heavier than tellurium, r²SCAN's split-off energies were typically 5% under the measured ones (in Carrier and Wei, arXiv:cond-mat/0403409), while its gaps are usually too narrow, and its spin splittings have had only one test against measurement (Sakano et al., arXiv:1205.3005)."}, "notes": ["The bands, and so the gap, were made self-consistent with spin–orbit coupling, with no atom moved.", "Coordinates of k are in the reciprocal axes of the conventional cell."], "structure": {"cell": {"a": 6.215, "b": 9.044, "c": 6.221}, "sites": [["Li", "4a", 0, 0, 0], ["Sc", "8b", 0.25, 0.25, 0.2488], ["Nb", "4a", 0, 0, 0.4674], ["N", "8c", 0, 0.2284, 0.5023], ["N", "8d", 0.2411, 0, 0.263]], "relaxed_in": "r²SCAN", "starting_structure": "a calculated one from the Alexandria database"}, "values": {"r²SCAN_gap_without_the_coupling_eV": 1.0, "r²SCAN_gap_with_the_coupling_eV": 1.0, "valence_top_at": "zone-boundary point k = (1, 0, 0)", "conduction_bottom_at": "Γ", "valence_spin_splitting_meV": 0, "valence_spin_splitting_coefficient_α_eV_Å": "under 0.05", "conduction_spin_splitting_meV": 0, "conduction_spin_splitting_coefficient_α_eV_Å": "under 0.05"}, "ground_state": {"method": "r²SCAN", "program": "dft", "energy_above_hull_meV_per_atom": 2, "magnetic_order": "none"}, "notes_on_the_results": {"notes": ["Without the coupling, neither edge is a threefold level that lies clear of the other bands, so no split-off energy is given.", "Spins at the valence edge: the band's two branches lie within 1 meV of each other. Near the zone-boundary point k = (1, 0, 0) they have no splitting that is linear in k, or one with a coefficient under 0.05 eV Å. The fit gives about 0.005, which is too small to be resolved here.", "Spins at the conduction edge: the band's two branches lie within 1 meV of each other. Near Γ they have no splitting that is linear in k, or one with a coefficient under 0.05 eV Å. The fit gives about 0.017, which is too small to be resolved here.", "The remaining notes are on the crystal's structure and ground state.", "At its size, the gap in r²SCAN is typically 20 to 40% too narrow, by our tests, and can be under half the real one."]}, "run_times": {"this_property": ["r²SCAN+SOC single point with band energies (8 atoms, 180 k-points, with a search for the band edges over many further k-points): 51 s on 16 vCPUs (Intel Xeon)."]}}